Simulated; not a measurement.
{"formula": "Hg3(BF4)2", "space_group": "R-3m", "property": "band gap", "method": {"name": "HSE06, without phonons or spin–orbit coupling, but for the values that name the coupling", "program": "dft", "known_error": "In our tests HSE06 closed several narrow gaps, of up to 0.3 eV, and an optical one of 0.75 eV. A zero can also be false where the real crystal has a lower symmetry."}, "notes": ["The calculation keeps the crystal's symmetry, so it could miss a gap that needs orbitals or charges to order, or atoms to pair."], "caution": "The crystal's structure or ground state is in some doubt; see the notes after the results.", "values": {"band_gap_eV": 0.0, "band_gap_with_spin_orbit_eV": 0.0}, "structure": {"cell": {"a": 5.058, "c": 26.735}, "sites": [["Hg", "3a", 0, 0, 0], ["Hg", "6c", 0, 0, 0.1697], ["B", "6c", 0, 0, 0.3865], ["F", "6c", 0, 0, 0.3338], ["F", "18h", 0.1505, 0.8495, 0.5961]], "relaxed_in": "r²SCAN+rVV10", "starting_structure": "a calculated one from the Alexandria database"}, "ground_state": {"method": "r²SCAN+rVV10", "program": "dft", "energy_above_hull_meV_per_atom": 77, "band_gap_eV": 0.0, "band_gap_with_spin_orbit_eV": 0.0, "magnetic_order": "none"}, "notes_on_the_results": {"notes": ["The bands touch, cross or nearly do, so any gap is under 0.05 eV.", "The band edges aren't followed once the gap has closed, so how far the bands overlap or have crossed is unknown.", "When HSE06 is made self-consistent with spin–orbit coupling, any gap is still under 0.05 eV.", "The remaining notes are on the crystal's structure and ground state.", "The ground state's bands, in r²SCAN+rVV10, touch or overlap only slightly, and that functional can close a real gap."]}, "run_times": {"this_property": ["HSE06 single point with band energies (13 atoms, 81 k-points, bands at 9 k-points): 35 s on 16 vCPUs (Intel Xeon).", "HSE06+SOC single point with band energies (13 atoms, 81 k-points, bands at 5 k-points): 3.4 min on 32 vCPUs (Intel Xeon).", "Together these used 1.9 vCPU-hours."]}}